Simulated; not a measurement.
{"formula": "MgSnO3", "space_group": "Pnma", "property": "band gap", "method": {"name": "HSE06, without phonons or spin–orbit coupling, but for the values that name the coupling", "program": "dft", "known_error": "In our tests on 31 oxides and halides of Zn, Cd, Ga, In, Ge, Sn or Sb, HSE06's gap was nearly always narrower than the measured one, by 0.55 eV on average."}, "notes": ["HSE06's band edges were sought on its k-mesh, at points where the ground state's bands lie at or near their edges, and where its own levels pointed to a narrower gap. So a place that symmetry doesn't fix is usually taken from those bands, and is only rough.", "The change that spin–orbit coupling makes to the gap is from HSE06 made self-consistent with it.", "Coordinates of k are in the reciprocal axes of the conventional cell."], "structure": {"cell": {"a": 5.398, "b": 7.73, "c": 5.259}, "sites": [["Mg", "4c", 0.0432, 0.25, 0.5001], ["Sn", "4a", 0, 0, 0], ["O", "4c", 0.4159, 0.25, 0.366], ["O", "8d", 0.1773, 0.5711, 0.3282]], "relaxed_in": "r²SCAN", "starting_structure": "a calculated one from the Alexandria database"}, "values": {"band_gap_eV": 3.99, "gap_type": "indirect, but nearly direct", "valence_top_at": "near k = (0.38, 0, 0)", "conduction_bottom_at": "Γ", "least_direct_gap_eV": 4.01, "least_direct_gap_at": "Γ", "band_gap_with_spin_orbit_eV": 3.99, "least_direct_gap_with_spin_orbit_eV": 4.01}, "measured": ["Measured on MgSnO3 (phase not stated): optical gap 3.38 eV (film, direct allowed, spray-deposited from 1:1 Mg:Sn solution, annealed at 500 C, Tauc plot)."], "ground_state": {"method": "r²SCAN", "program": "dft", "energy_above_hull_meV_per_atom": 74, "band_gap_eV": 3.04, "band_gap_with_spin_orbit_eV": 3.04, "magnetic_order": "none"}, "notes_on_the_results": {"notes": ["The remaining notes are on the crystal's structure and ground state.", "Another structure of this formula, one from the Materials Project in space group R-3, lies 65 meV per atom below the crystal."]}, "run_times": {"this_property": ["HSE06 single point with band energies, 2 runs (20 atoms, 24 k-points): 13 s (bands at 1 k-point) and 16 s (bands at 5 k-points) on 16 vCPUs (AMD EPYC).", "HSE06+SOC single point with band energies (20 atoms, 24 k-points, bands at 1 k-point): 61 s on 32 vCPUs (AMD EPYC).", "Together these used 40 vCPU-minutes."]}}